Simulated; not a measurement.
{"formula": "Y2IrAuC", "space_group": "P4/mmm", "property": "relaxed structure and formation energy", "method": {"name": "r²SCAN", "program": "dft", "known_error": "On alloys and other crystals with few anions or none in our tests, it missed measured formation enthalpies by 0.05 eV per atom and volumes by 1.5% on average. Its competing phases and elements may have used one too. Put on one zero, their energies agreed within 0.13 meV per atom in nine of ten, but about one magnetic run in fifty ended in another state."}, "notes": ["A learned potential took the relaxation's first steps, and DFT finished it. No distortion of lower symmetry was looked for, except any that an order of spins or orbitals brings, so the crystal may be unstable against one.", "The values with spin–orbit coupling rest on a further run, with no atom moved. All the others leave it out.", "The hull is built from a list of measured and predicted phases of these elements, in the same method. Most of those were relaxed by a learned potential and then loosely by DFT, which in a few left the potential's cell as it was.", "In our tests the cohesive energies of 22 transition metals missed by 0.4 eV per atom on average, and a compound carries its elements' errors in proportion.", "The states at the Fermi level are averaged over about 0.1 eV.", "Our list of phases has no other structure of this formula, so none was compared."], "structure": {"cell": {"a": 5.007, "c": 3.836}, "sites": [["Y", "2e", 0, 0.5, 0.5], ["Ir", "1a", 0, 0, 0], ["Au", "1c", 0.5, 0.5, 0], ["C", "1b", 0, 0, 0.5]], "relaxed_in": "r²SCAN", "before_relaxation": {"source": "a calculated one from the Open Quantum Materials Database", "space_group": "P4/mmm", "cell": {"a": 5.025, "c": 3.868}, "sites": [["Y", "2e", 0, 0.5, 0.5], ["Ir", "1a", 0, 0, 0], ["Au", "1c", 0.5, 0.5, 0], ["C", "1b", 0, 0, 0.5]]}}, "values": {"formation_energy_eV_per_atom": -0.807, "energy_above_hull_meV_per_atom": 0, "cohesive_energy_eV_per_atom": 6.09, "band_gap_eV": 0.0, "states_at_fermi_level_per_eV_per_atom": 0.3, "unenhanced_sommerfeld_coefficient_mJ_per_K2_per_mol_of_atoms": 0.71, "density_g_per_cm3": 10.0, "volume_Å3_per_atom": 19.23, "magnetic_order": "none", "formation_energy_with_spin_orbit_eV_per_atom": -0.811, "band_gap_with_spin_orbit_eV": 0.0, "states_at_fermi_level_with_spin_orbit_per_eV_per_atom": 0.3, "dimensions_of_bonding": 3, "is_polar": false, "nearest_neighbours_Å": {"Ir–C": 1.92, "Y–C": 2.5, "Y–Au": 3.15}, "neighbours": {"Y": "2 C at 2.50 Å (180° apart), 4 Ir at 3.15 Å, 4 Au at 3.15 Å and 4 Y at 3.54 Å", "Ir": "2 C at 1.92 Å (180° apart), 8 Y at 3.15 Å and 4 Au at 3.54 Å", "Au": "8 Y at 3.15 Å and 4 Ir at 3.54 Å", "C": "2 Ir at 1.92 Å (180° apart) and 4 Y at 2.50 Å [CIr₂Y₄ octahedron]"}, "shortest_distances_of_other_pairs_Å": {"Ir–Ir": 3.84, "Au–Au": 3.84}, "lowest_mixture_of_other_formulas": [{"formula": "Y4C7", "space_group": "P2_1/c", "share_of_atoms": 0.314, "formation_energy_eV_per_atom": -0.451, "structure_is_from": "the Materials Project"}, {"formula": "YAu", "space_group": "Cmcm", "share_of_atoms": 0.305, "formation_energy_eV_per_atom": -0.957, "structure_is_from": "the Materials Project"}, {"formula": "YIr2", "space_group": "Fd-3m", "share_of_atoms": 0.3, "formation_energy_eV_per_atom": -0.872, "structure_is_from": "the Materials Project"}, {"formula": "Y7Au10", "space_group": "Cmce", "share_of_atoms": 0.081, "formation_energy_eV_per_atom": -0.939, "structure_is_by_analogy": true}], "energy_above_that_mixture_meV_per_atom": -35}, "notes_on_the_results": {"notes": ["The formation energy is relative to hcp Y (ferromagnetic in r²SCAN, unlike the real metal; the moments lower that metal by about 40 meV per Y atom), fcc Ir, fcc Au and graphite.", "The relaxed crystal is itself among the listed phases, one from OQMD.", "No lower state came from starting with parallel spins."]}, "run_times": {"relaxation_and_ground_state": ["The learned potential PET-MAD, first guess at the structure, which DFT may not use (5 atoms): 9 s on 4 vCPUs (Intel Xeon).", "r²SCAN single point, 5 runs (5 atoms): from 6 s (96 k-points, spin-polarised) to 12 s (882 k-points) on 4 vCPUs (AMD EPYC), summing to 44 s.", "r²SCAN relaxation, 2 runs (5 atoms): 13 s (882 k-points, 4 steps) and 18 s (384 k-points, 5 steps) on 4 vCPUs (AMD EPYC).", "r²SCAN single point with band energies (5 atoms, 448 k-points, bands at 228 k-points): 9 s on 4 vCPUs (AMD EPYC).", "r²SCAN single point with density of states (5 atoms, 250 k-points, 2,000-point k-mesh for the density of states): 14 s on 4 vCPUs (AMD EPYC).", "r²SCAN+SOC single point with density of states (5 atoms, 250 k-points, 2,000-point k-mesh for the density of states): 12 s on 16 vCPUs (AMD EPYC).", "Together these used 10 vCPU-minutes."]}}